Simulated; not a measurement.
{"formula": "Na5Ho4Si4O16F", "space_group": "I-4", "property": "lattice thermal conductivity", "of": {"temperature_K": 600}, "method": {"name": "the phonons' Boltzmann equation with three-phonon, four-phonon and isotope scattering, and wave-like tunnelling between branches, on forces from r²SCAN", "program": "Our DFT code, phono3py 4.13 and FourPhonon 1.3, with our own scripts for the force constants", "known_error": "In our tests near 300 K, some in PBEsol, crystals that were too anharmonic for this method or had imaginary modes came out at 0.3 to 4 times the measured value."}, "notes": ["The crystal is taken as perfectly ordered, and any mixing of its elements on one kind of site, as in a solid solution, would usually lower the conductivity, and greatly if their masses differ widely.", "An element's sites are numbered in the order in which the structure lists them.", "Wavevectors q are in the reciprocal axes of the conventional cell.", "Our tests of these vibrations against measurement had no crystal with a partly filled 4f shell in the core.", "The remaining notes are on the crystal's structure and ground state.", "Ho is calculated as trivalent, with its 4f electrons held in the core, so their moment and levels are left out. Its PAW file is pslibrary's, regenerated with an added f projector that was set by agreement with VASP.", "The gap in r²SCAN is usually too narrow, but the 4f levels that are left out, above all Pr's and Tb's, can really lie inside a wide gap, and make the real one narrower still."], "caution": "Some of these results are doubtful; see the notes after them.", "values": {"conductivity_W_per_m_K": null}, "structure": {"cell": {"a": 11.491, "c": 5.382}, "sites": [["Na", "2a", 0, 0, 0], ["Na", "8g", 0.0892, 0.3947, 0.4903], ["Ho", "8g", 0.1153, 0.8182, 0.4757], ["Si", "8g", 0.1041, 0.2469, 0.9886], ["O", "8g", 0.0333, 0.2063, 0.7412], ["O", "8g", 0.0489, 0.1852, 0.2331], ["O", "8g", 0.1102, 0.3878, 0.0169], ["O", "8g", 0.2036, 0.7629, 0.0693], ["F", "2b", 0, 0, 0.5]], "relaxed_in": "r²SCAN", "starting_structure": "a calculated one from the Materials Project"}, "ground_state": {"method": "r²SCAN", "program": "our DFT code", "energy_above_hull_meV_per_atom": 0, "magnetic_order_without_4f_moments": "none"}, "notes_on_the_results": {"notes": ["The conductivity isn't settled, since at 600 K the calculated widths of its phonons are on average 8.8% of their frequencies, and we trust this perturbation theory only up to 8%. Without four-phonon scattering, whose calculated rates are unsure once they are so high, the mean width would be 4.6%. The fitted force constants give no imaginary phonon.", "The solution itself came to 1.23 W/(m K), as a mean over directions. That and the figures below may be far off, and count as no values. In our tests, crystals that were too anharmonic mostly came out at 0.4 to 0.9 times their measured conductivities, but CuI at 4 times. The force constants were fitted to the forces in 70 randomly displaced supercells, with Born charges found by perturbation theory in our DFT code with r²SCAN.", "By direction, the solution came to 1.16 W/(m K) in the plane of a and b, and 1.36 along c.", "The heat capacity is 3.17 MJ/(m³ K). In displacements as large as classical thermal motion's, the cubic forces are 20% of the harmonic ones. The strongest bonds set that figure, which says little of a loosely held atom. Over all the modes, most of which carry little heat, the phonons' widths are on average 8.8% of their frequencies, and would be 4.6% without four-phonon scattering. Four-phonon collisions make 27% of the scattering of those that carry the heat.", "Half of the heat is carried by phonons below 53 cm⁻¹, and nine tenths below 260, in a spectrum that reaches 1040 and whose widest gap runs from 576 to 861. Half is carried by free paths of over 6.4 nm, in modes that hold 0.38% of the heat capacity. Half is carried by phonons that are faster than 2.9 km/s, and half by those that live longer than 2.3 ps. These medians follow whichever modes still carry the heat, so more scattering can raise them.", "By frequency, in steps of 50 cm⁻¹ from zero, the shares of the heat are 43, 38, 2, 3, 3, 3, 2, 0 and 1%, with 5% above 450. By branch, counted from the lowest at each wavevector, the first 6 carry 25, 34, 19, 1, 1 and 0%, and the other 84 together 19%.", "These are the 8 modes with the largest shares of the heat on this mesh of 162 wavevectors, each with its number of equivalent wavevectors, its frequency, speed and lifetime, and their joint share: branch 3 at q = (1/3, 0, 0), ×4, 56 cm⁻¹, 5.3 km/s, 2.7 ps, 8.4%; branch 2 at q = (1/3, 0, 0), ×4, 31 cm⁻¹, 3.0 km/s, 7.2 ps, 7.0%; branch 2 at q = (1/3, 0, 1/9), ×8, 40 cm⁻¹, 3.1 km/s, 3.7 ps, 6.3%; branch 1 at q = (1/3, 0, 1/9), ×8, 36 cm⁻¹, 2.9 km/s, 4.0 ps, 5.7%; branch 1 at q = (1/3, 0, 0), ×4, 29 cm⁻¹, 3.0 km/s, 5.2 ps, 5.1%; branch 3 at q = (1/3, 0, 1/9), ×8, 67 cm⁻¹, 4.8 km/s, 1.2 ps, 4.7%; branch 2 at q = (0, 0, 1/9), ×2, 22 cm⁻¹, 3.2 km/s, 11 ps, 3.6%; branch 1 at q = (0, 0, 1/9), ×2, 22 cm⁻¹, 3.2 km/s, 11 ps, 3.6%. The modes nearest Γ also stand for the longer waves that the mesh misses, so their shares, and those of the lowest frequencies, depend on the mesh. The four-phonon rates are sampled at random, so the lifetime and share of a mode that is scattered mostly that way can be far off.", "It would be 22% higher without four-phonon scattering, the same with one isotope of each element, and the same by relaxation times, which treat every collision as resisting the flow. Tunnelling between modes gives 55% of it, or 0.67 W/(m K), which is left out of the shares of the heat above. Our own correction for the longest sound waves, which phono3py's mesh samples poorly, gives 9% of the conductivity. In grains of 100 nm, whose walls scatter every phonon, it is 1.17 W/(m K), or 95% as much. That includes 0.67 W/(m K) of tunnelling, which was calculated again with the walls' scattering added to the modes' widths. Of the heat in those grains, tunnelling aside, half is carried below 54 cm⁻¹ and nine tenths below 271, and the lowest three branches carry 75%. With tunnelling, the conductivity within such a grain is 1.10 W/(m K) along a, 1.10 along b and 1.30 along c. Tunnelling isn't calculated again for the mean values without four-phonon scattering and with one isotope of each element, but is held at 0.67 W/(m K).", "By the fitted force constants, the lowest optical mode at Γ is 87 cm⁻¹, with 60% of its kinetic energy on Na (34% on Na2 and 26% on Na1) and 26% on Ho; and the lowest mode of the waves that double the cell, at q = (1/2, 1/2, 0), is 51 cm⁻¹, moving the atoms mostly along c, with 67% of its kinetic energy on Ho and 20% on O. A mode can be low because its atoms are heavy, so these shares needn't show which atom is held most loosely.", "At 600 K its phonons are strongly damped. Heat then also shifts their frequencies, which is left out, and can change the value by a third or more. The 4f levels of Ho, which scatter phonons and hold heat in a real crystal, are left out.", "A separate calculation of its harmonic spectrum, by frozen waves, found no imaginary mode at its own wavevectors."]}, "run_times": {"this_property": ["Drawing of randomly displaced supercells: 3 s on 4 vCPUs (AMD EPYC).", "Our DFT code, r²SCAN single point, 74 runs: from 9 s (90 atoms, 6 k-points) to 95 s (150 atoms, 4 k-points) on 16 vCPUs, summing to 30 min.", "Our DFT code, r²SCAN DFPT permittivity and Born charges with their ground state (30 atoms, 24 k-points): 1.8 min on 16 vCPUs (AMD EPYC).", "phono3py and FourPhonon, phonon Boltzmann transport with three-phonon scattering and randomly sampled four-phonon processes, after a fit of force constants to given forces (30 atoms, 162 three-phonon q-points): 8.4 min on 16 vCPUs (AMD EPYC).", "Together these used 11 vCPU-hours."]}}